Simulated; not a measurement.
{"formula": "LaNi5Ge3", "space_group": "Cmcm", "property": "optical response and colour of a metal", "method": {"name": "r²SCAN", "program": "dft", "known_error": "In our tests on 21 metals, its reflectance near 633 nm missed the measured one by 4 percentage points in the median, but by 19 to 28 in copper, TiN and AuAl₂, and in an earlier test by 38 in VN."}, "notes": ["The spectrum is that of independent particles, without local fields or spin–orbit coupling. The free electrons' damping isn't calculated, but taken as 0.1 eV. The transitions between bands are smeared by 0.1 eV, and their lifetimes, which would smooth peaks and dips, are left out.", "A reflectance is a flat surface's at normal incidence, and the colour is that of its mirror reflection in daylight. They and ε are means over polarisations. The film is free-standing and has that mean ε, and the sunlight is AM1.5G. The sphere is far smaller than the wavelength, and a value for a range is a mean over photon energy.", "r²SCAN misplaces the f levels of La, so the transitions from or to them are unreliable.", "The lowest plasmon is taken as the first energy at which ε₁ rises through zero with an ε₂ under 2, or under 5 if that zero is sharp. The strongest peak of energy loss can lie far higher. Over 8 eV ε₁ often grazes zero, so the plasmon can be many eV wide, and another zero could have counted. Its energy hasn't been tested against measurement."], "caution": "The crystal's structure or ground state is in some doubt; see the notes after the results.", "structure": {"cell": {"a": 3.768, "b": 12.02, "c": 11.806}, "sites": [["La", "4c", 0, 0.1645, 0.25], ["Ni", "4a", 0, 0, 0], ["Ni", "8f", 0, 0.193, 0.5662], ["Ni", "8f", 0, 0.4506, 0.1447], ["Ge", "4c", 0, 0.8902, 0.25], ["Ge", "8f", 0, 0.3803, 0.5397]], "relaxed_in": "r²SCAN", "starting_structure": "a calculated one from the Alexandria database"}, "values": {"unscreened_plasma_energy_of_free_electrons_eV": 2.6, "least_unscreened_plasma_energy_over_polarisations_eV": 2.37, "polarisation_of_plasmon_and_onset": "along a", "lowest_plasmon_eV": 15.8, "interband_onset_eV": null, "reflectance_percent": {"450 nm": 45, "550 nm": 52, "633 nm": 56, "650 nm": 57}, "permittivity_at_633_nm": {"ε1": -3.4, "ε2": 18}, "interband_ε2": {"0.5 eV": 78, "0.75 eV": 53, "1 eV": 40, "1.25 eV": 30, "1.5 eV": 25, "2 eV": 17, "3 eV": 9.7, "5 eV": 7.8}, "plasmonic_quality_−ε1/ε2_at_633_nm": 0.2, "colour_CIELAB": {"L*": 78, "a*": 0, "b*": 8, "C*": 8}, "sunlight_absorbed_by_an_opaque_piece_percent": 43, "daylight_through_a_10_nm_film_percent": 30, "width_of_hyperbolic_range_eV": 0.0, "absorption_of_a_small_sphere_in_water_um2_per_um3": {"400 to 700 nm": 20, "700 to 1350 nm": 5.3}, "mean_interband_ε2_from_800_to_2500_nm": 42}, "ground_state": {"method": "r²SCAN", "program": "dft", "energy_above_hull_meV_per_atom": 0, "magnetic_order": "none"}, "notes_on_the_results": {"notes": ["The free electrons' plasma energy is 2.60 eV (2.9 along a, 2.4 along b and 2.5 along c). The plasmon is given for light polarised along a, where the crystal conducts best. That polarisation's ε₁ first rises through zero at 3.07 eV, but with an ε₂ of 9.3 that is too damped to count as a plasmon. The lowest zero that is sharp, or has little loss, is the plasmon at 15.80 eV.", "For light polarised along a, the ε₂ of the transitions between bands is already over 1 at 0.3 eV, the lowest energy that is looked at, so no onset is given. A clear window, in which it stays under 1 just above the plasmon, is looked for only where the plasmon lies under 5 eV.", "At 633 nm, by axis, ε is −5.5 + 18i along a, −5.5 + 16i along b and 0.61 + 19i along c. Depending on the polarisation, it reflects 58% along a, 58% along b and 53% along c, a contrast of 6 points by the unrounded values.", "The absorption of a small sphere of it in water has no strong, clear peak between 0.5 and 5 eV, but rises to 55 μm² per μm³ by 5 eV. The sphere's plasmon needs ε₁ near −3.5 and a small ε₂.", "From 5.51 eV to 6.72 eV, ε₁ is negative for one polarisation and positive for another, and that is the widest of several such stretches. But to count as hyperbolic it has to be larger in size than ε₂ in both, and no such range is 0.05 eV wide. Within that stretch it comes nearest at 5.89 eV, where ε is −0.86 + 6.6i along a, 0.66 + 7.8i along b and 0.88 + 6.9i along c.", "The remaining notes are on the crystal's structure and ground state.", "Learned potentials relaxed some other structures of this formula and put them higher, and DFT didn't calculate them, so one may still be lower."]}, "run_times": {"this_property": ["r²SCAN single point with independent-particle optics (18 atoms, 240 k-points, 120-point k-mesh for the optics, 301 bands, k·p interpolation between the k-points): 3.1 min on 16 vCPUs (Intel Xeon)."]}}